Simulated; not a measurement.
{"material": "amorphous Al₈₁Ta₇Hf₆La₆ oxide", "nominal_atomic_percent": {"Al": 31.15, "Hf": 2.31, "La": 2.31, "O": 61.54, "Ta": 2.69}, "how_its_cells_were_made": "The learned potential PET-MAD-S 1.6 cooled 6 melts of about 100 atoms (starting temperature 3000 to 3500 K) at 66 to 77 K/ps, with its pressure corrected to DFT's, to 45% of their starting temperature, and then to 300 K in a few ps. VASP, in r²SCAN+rVV10 without spin, then relaxed each glass's atoms and volume at 0 K. Springs kept the hot anions from pairing. So fast a quench leaves more disorder than a real glass has, and the composition may really crystallise or unmix.", "cell": "Number 2 of 6. One cell's values scatter about the glass's.", "atoms_in_the_cell": {"Al": 31, "Hf": 3, "La": 3, "O": 62, "Ta": 2}, "structure": {"method": "A learned potential's quench, last relaxed in r²SCAN+rVV10 by our DFT code.", "cubic_cell_side_angstrom": 10.39, "positions_angstrom": {"Al": [[4.21, 4.99, 4.59], [0.46, 3.84, 8.6], [2.05, 8.21, 1.66], [8.94, 1.22, 8.19], [2.93, 10.0, 5.17], [6.33, 3.92, 6.37], [0.16, 8.9, 6.74], [4.41, 10.21, 1.71], [8.75, 1.3, 0.7], [7.73, 8.19, 5.52], [9.94, 5.93, 6.29], [9.11, 2.69, 5.67], [1.32, 0.9, 7.54], [1.63, 3.1, 5.97], [6.92, 9.39, 1.97], [7.71, 3.64, 9.4], [4.6, 3.56, 9.99], [1.98, 8.72, 9.23], [7.23, 7.08, 10.26], [4.23, 1.89, 7.43], [2.31, 6.96, 5.54], [8.72, 10.32, 4.07], [3.24, 2.19, 3.37], [5.76, 5.52, 2.01], [6.04, 0.97, 9.69], [8.74, 4.67, 1.33], [3.5, 5.0, 7.7], [4.93, 7.85, 4.0], [7.84, 6.16, 8.01], [4.09, 6.72, 0.05], [8.64, 4.81, 3.97]], "Hf": [[2.08, 1.32, 0.09], [0.63, 1.34, 3.02], [10.38, 6.66, 9.65]], "La": [[6.46, 2.52, 2.8], [4.92, 8.28, 7.47], [1.53, 4.96, 2.36]], "O": [[3.21, 6.68, 7.02], [5.79, 10.16, 0.59], [7.86, 5.26, 10.21], [5.27, 8.97, 2.7], [10.14, 0.01, 7.88], [0.09, 1.18, 1.0], [7.49, 3.7, 4.94], [3.03, 6.77, 1.46], [1.34, 2.28, 8.93], [1.69, 2.96, 4.22], [3.59, 8.09, 9.48], [0.61, 7.23, 5.82], [2.35, 0.58, 3.84], [2.13, 2.44, 1.91], [3.88, 5.28, 9.5], [9.78, 4.42, 5.38], [2.74, 9.84, 1.33], [3.29, 8.26, 4.69], [0.8, 7.93, 8.2], [6.32, 6.94, 8.66], [6.03, 7.74, 5.31], [8.25, 3.0, 0.83], [9.71, 6.32, 1.32], [9.02, 6.57, 3.92], [9.42, 1.63, 4.24], [0.22, 2.24, 6.58], [3.97, 1.85, 10.35], [9.24, 2.89, 8.8], [7.05, 0.63, 4.45], [5.27, 0.58, 8.14], [7.84, 0.56, 2.03], [5.53, 2.36, 6.29], [7.25, 4.46, 7.76], [10.11, 9.8, 2.99], [2.25, 10.38, 8.89], [1.65, 9.8, 6.33], [1.8, 4.36, 7.22], [5.72, 6.8, 0.81], [8.01, 1.67, 6.74], [7.95, 8.16, 1.19], [2.7, 1.74, 6.58], [4.11, 3.38, 8.24], [7.83, 8.78, 3.56], [9.85, 5.4, 7.98], [4.58, 10.3, 5.74], [5.0, 6.14, 3.48], [7.91, 0.74, 9.59], [2.55, 5.55, 4.52], [5.06, 4.11, 1.27], [0.74, 4.8, 10.12], [9.23, 9.26, 5.53], [1.0, 8.2, 0.25], [8.63, 7.39, 9.15], [4.88, 4.93, 6.21], [0.97, 7.58, 2.89], [6.22, 2.75, 9.64], [4.59, 1.24, 2.68], [7.07, 9.39, 6.87], [4.36, 3.44, 3.88], [8.34, 6.76, 6.42], [9.75, 4.1, 2.72], [7.37, 4.98, 2.55]], "Ta": [[9.46, 7.82, 2.63], [6.37, 0.57, 6.16]]}}, "density": {"method": "The volume that VASP's r²SCAN+rVV10 gave after the learned potential's quench.", "known_error": "It was 4% from the measured density (root mean square) in 45 oxide glasses and dense films.", "g_per_cm3": 4.65}, "thermal_conductivity": {"method": "Calculated by the harmonic theory of Allen and Feldman, in r²SCAN+rVV10 without spin, by our plane-wave PAW DFT code. That relaxed the cell's atoms again at its volume, to 0.003 eV/Å, and found its force constants by perturbation theory, at 500 eV and Γ. They were interpolated to 4×4×4 wavevectors, with the long-ranged forces of the Born charges. A mode's diffusivity sums its couplings to the others by the heat flux, and we gave that sum's delta function a Gaussian's standard deviation of 1.4 meV, which is four spacings of the lower half of the modes. The modes have Bose–Einstein statistics, and the structure is frozen at every temperature. Anharmonicity, the long free paths of sound waves, any electrons' heat and a film's interfaces are left out.", "known_error": "It usually reads low, and it failed its check on films. For about 55 bulk oxide glasses at room temperature, it gave a median 0.8 of the measured value, and 0.65 to 1.1 for eight in ten. About a quarter of those were measured as diffusivities, which we multiplied by our own heat capacities. For 19 oxide and nitride films the median was 0.8 too, but that range was 0.5 to 1.6, and it predicted the changes between one laboratory's films no better than assuming none. In–Zn and In–Ga–Zn oxides read 0.45 to 0.75, and no oxide of Hf or Zr could be checked. Other temperatures are nearly unchecked, and the cold values can be much lower still, as Si₃N₄'s was at 100 K.", "at_300_k_w_per_m_k": 1.14, "along_x_y_and_z_at_300_k_w_per_m_k": [1.1, 1.14, 1.17], "by_temperature_w_per_m_k": {"100 K": 0.427, "150 K": 0.678, "200 K": 0.877, "250 K": 1.03, "300 K": 1.14, "400 K": 1.28, "500 K": 1.36, "600 K": 1.41}}, "dielectric_response": {"method": "Perturbation theory in r²SCAN+rVV10 by our DFT code, on a shifted 2×2×2 mesh, with the ions' part from the harmonic modes at Γ. One soft mode can dominate that part in a cell.", "known_error": "These weren't themselves checked against measurements. In 356 oxide cells both constants were a median 2% above those of a method in VASP, whose static constant erred by about 25% against measured oxides. That one was 1.6 to 1.8 times too high for five of nine films with much La or Zr, and only 0.4 to 0.6 of the four highest measured constants, those of Nb₂O₅, SrTa₂O₆, LaLuO₃ and a bismuth borate.", "electronic_dielectric_constant": 3.26, "static_dielectric_constant": 12.1, "mean_born_charges_e": {"Al": 2.86, "Hf": 4.46, "La": 4.05, "O": -2.01, "Ta": 5.2}}, "run_times": ["r²SCAN+rVV10 relaxation, perturbation theory with a field and Allen–Feldman sums in our DFT code (101 atoms): 413 s on 16 vCPUs (AMD EPYC)."]}